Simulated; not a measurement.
{"formula": "Ba2AgZrS5", "space_group": "Cmc2_1", "property": "relaxed structure and formation energy", "method": {"name": "r²SCAN+rVV10", "program": "dft"}, "notes": ["The hull is built from a list of measured and predicted phases of these elements, in the same method. Most of those were relaxed by a learned potential and then loosely by DFT, which in a few left the potential's cell as it was.", "In our tests the cohesive energies of 22 transition metals missed by 0.4 eV per atom on average, and a compound carries its elements' errors in proportion.", "The states at the Fermi level are averaged over about 0.1 eV.", "A label such as Ba1 counts that element's sites, in the structure's order.", "Our list of phases has no other structure of this formula, so none was compared."], "structure": {"cell": {"a": 3.936, "b": 18.018, "c": 12.677}, "sites": [["Ag", "4a", 0, 0.0383, 0], ["Ba", "4a", 0, 0.3702, 0.1387], ["Ba", "4a", 0, 0.3844, 0.7583], ["Zr", "4a", 0, 0.2917, 0.4394], ["S", "4a", 0, 0.0033, 0.6785], ["S", "4a", 0, 0.1544, 0.4453], ["S", "4a", 0, 0.1963, 0.0762], ["S", "4a", 0, 0.2104, 0.8042], ["S", "4a", 0, 0.4386, 0.396]], "relaxed_in": "r²SCAN+rVV10", "before_relaxation": {"source": "a calculated one from the Alexandria database", "space_group": "Cmc2_1", "cell": {"a": 3.971, "b": 18.564, "c": 12.746}, "sites": [["Ag", "4a", 0, 0.0449, 0], ["Ba", "4a", 0, 0.3727, 0.1385], ["Ba", "4a", 0, 0.3821, 0.7529], ["Zr", "4a", 0, 0.2874, 0.4382], ["S", "4a", 0, 0.0009, 0.6761], ["S", "4a", 0, 0.1529, 0.4421], ["S", "4a", 0, 0.2014, 0.0749], ["S", "4a", 0, 0.212, 0.8024], ["S", "4a", 0, 0.4289, 0.396]]}}, "values": {"formation_energy_eV_per_atom": -1.696, "energy_above_hull_meV_per_atom": 87, "cohesive_energy_eV_per_atom": 4.92, "band_gap_eV": 0.0, "states_at_fermi_level_per_eV_per_atom": 0.31, "unenhanced_sommerfeld_coefficient_mJ_per_K2_per_mol_of_atoms": 0.73, "density_g_per_cm3": 4.68, "volume_Å3_per_atom": 24.97, "magnetic_order": "none", "dimensions_of_bonding": 3, "is_polar": true, "nearest_neighbours_Å": {"Ag–S": 2.38, "Zr–S": 2.48, "Ba–S": 3.05}, "neighbours": {"Ag": "4 S (1 at 2.38, 2 at 2.41 and 1 at 3.01 Å) [AgS₄, with angles of 90, 91, 110 and 125°; 1 more S at 3.54 Å]", "Ba1": "8 S at 3.05 to 3.49 Å", "Ba2": "8 S at 3.08 to 3.63 Å", "Zr": "6 S at 2.48 to 2.70 Å [ZrS₆ octahedron, angles 83 to 98°]", "S1": "1 Ag at 2.38 Å and 4 Ba (2 at 3.05 and 2 at 3.08 Å)", "S2": "1 Zr at 2.48 Å and 4 Ba (2 at 3.16 and 2 at 3.18 Å)", "S3": "2 Zr at 2.63 Å (97° apart), 1 Ag at 3.01 Å and 3 Ba (1 at 3.23 and 2 at 3.36 Å)", "S4": "2 Zr at 2.61 Å (98° apart) and 3 Ba (1 at 3.19 and 2 at 3.22 Å)", "S5": "2 Ag at 2.41 Å (110° apart), 1 Zr at 2.70 Å and 2 Ba at 3.49 and 3.63 Å"}, "shortest_distances_of_other_pairs_Å": {"Ag–Zr": 3.72, "Ag–Ag": 3.94, "Ba–Ba": 3.94, "Zr–Zr": 3.94}, "lowest_mixture_of_other_formulas": [{"formula": "Ba3Zr2S7", "space_group": "P4_2/mnm", "share_of_atoms": 0.667, "formation_energy_eV_per_atom": -2.214, "structure_is_from": "the Materials Project"}, {"formula": "BaAg8S5", "space_group": "P2_1/m", "share_of_atoms": 0.13, "formation_energy_eV_per_atom": -0.47, "structure_is_from": "the Materials Project"}, {"formula": "BaS3", "space_group": "P-42_1m", "share_of_atoms": 0.111, "formation_energy_eV_per_atom": -1.321, "structure_is_from": "the Materials Project"}, {"formula": "BaAg2S2", "space_group": "R-3", "share_of_atoms": 0.093, "formation_energy_eV_per_atom": -1.068, "structure_is_from": "our own calculations"}], "energy_above_that_mixture_meV_per_atom": 87}, "notes_on_the_results": {"notes": ["DFT reaches this structure both by itself and after a learned potential has taken the relaxation's first steps. No distortion of lower symmetry was looked for, except any that an order of spins or orbitals brings, so the crystal may be unstable against one.", "Through its 4 S, Ag shares edges with 2 Ba and 2 Zr, and corners with 2 Ag (Ag–S–Ag 110°) and 7 Ba. Through its 8 S, Ba1 shares faces with 3 Ba and 1 Zr, edges with 3 Ba and 2 Zr, and corners with 5 Ag, 4 Ba and 2 Zr. Through its 8 S, Ba2 shares faces with 3 Ba, edges with 2 Ag, 3 Ba and 3 Zr, and corners with 2 Ag, 4 Ba and 3 Zr. Through its 6 S, Zr shares a face with 1 Ba, edges with 2 Ag, 5 Ba and 2 Zr, and corners with 5 Ba.", "The formation energy is relative to fcc Ag, bcc Ba, ω-Zr (lower in r²SCAN+rVV10 than its usual form) and orthorhombic S₈.", "The BaAg₂S₂ in the mixture lies 15 meV per atom below a measured form, which is in space group P-3m1 (COD 1509711).", "No lower state came from starting with parallel or opposed spins."], "on_the_method": {"known_error": "On compounds with a large volume per atom in our tests, it missed measured formation enthalpies by 0.06 eV per atom and volumes by 1.7% on average. Its competing phases and elements may have used any of our builds. Put on one zero, their energies agreed within 0.13 meV per atom in nine of ten, but about one magnetic run in fifty ended in another state."}}, "run_times": {"relaxation_and_ground_state": ["The learned potential PET-MAD, first guess at the structure, which DFT may not use (18 atoms): 12 s on 4 vCPUs (Intel Xeon).", "r²SCAN+rVV10 single point, 2 runs (18 atoms, 20 k-points, spin-polarised): 33 to 34 s each on 4 vCPUs (AMD EPYC).", "r²SCAN+rVV10 single point, 9 runs: from 9 s (18 atoms, 80 k-points, light settings) to 46 s (36 atoms, 40 k-points, spin-polarised, light settings) on 16 vCPUs (AMD EPYC), summing to 3.8 min.", "r²SCAN+rVV10 relaxation, 2 runs (18 atoms): 21 s (40 k-points, 6 steps) and 31 s (80 k-points, 7 steps) on 16 vCPUs (AMD EPYC).", "r²SCAN+rVV10 single point with band energies (18 atoms, 120 k-points, bands at 118 k-points): 33 s on 16 vCPUs (AMD EPYC).", "Together these used 88 vCPU-minutes."]}}